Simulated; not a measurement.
{"fragment": "Co(iPr-amd)2", "formula": "CoC16H34N4", "abbreviations": {"iPr-amd": "N,N'-diisopropylacetamidinate, C8H17N2"}, "face": "CoSi₂(111)", "about": "Part of a network of reactions for the thermal atomic layer deposition of CoSi2 on itself. The slab was cut from the crystal at rev-vdW-DF2's lattice (a = 5.349 Å), and is 10.7 Å thick, with its lowest 50% of atoms held and Si outermost. In rev-vdW-DF2 it had the lowest surface energy of 18 endings of 9 low-index faces that aren't polar, each in its smallest cell, at chemical potentials midway between those of the film's equilibria with its two neighbouring solids. In rev-vdW-DF2's tests of this slab with Cl, CO and an adatom, a finer k-mesh than the energies' moved an energy of adsorption by up to 0.02 eV (1.6%), a wider cell (where the site was the same) by 0.01 eV (1.2%), and more held layers by 0.09 eV (7.5%), where the percentages are of those energies' mean size.", "method": "Plane-wave PAW DFT. rev-vdW-DF2 made the structures and vibrations, from starts that learned potentials proposed, and r²SCAN+rVV10, optB88-vdW and RPBE are single points on those structures. optB88-vdW is close kin to rev-vdW-DF2, so their agreement shows little, and RPBE has no dispersion, so it binds large fragments too weakly. A star marks what is adsorbed. Each fragment is alone in its cell on a clean face, where a film that grows is crowded and rough. Energies are electronic, with no zero-point energy unless they say so. The slab is Co48Si96, with its lowest 72 atoms held, in a cell of 1.49 nm² by 30 Å, with a dipole correction. Its k-mesh is 2×2 shifted for structures and 3×3 shifted for energies, which are extrapolated from a Gaussian smearing of 0.2 eV. Each energy had a search for lower electronic states. rev-vdW-DF2's also tested for a magnet, and the other methods have spin only where it found one. Free molecules and solids were relaxed in rev-vdW-DF2 too, in cells and meshes of their own, and each method has one cutoff for them and the slab. Atoms count as bonded within 1.22 times the sum of their covalent radii plus 0.1 Å, and hollows of different stacking aren't told apart. Wavenumbers are with the slab held still, so by the reduced mass the stretch of a bond to one of its atoms is too low, by up to about half where that atom is much the lighter.", "search": "The learned potential PET-MAD relaxed 112 starts, which were made by bringing the free molecule down onto the face, so a form that lies behind a barrier isn't among them. It then tried 96 changes to the lowest. Another learned potential relaxed 144 more starts. DFT relaxed 5 of the proposed structures. Its state came from none of those searches' starts, but from a second search or a saddle's descent.", "known_errors": ["Against 9 binding energies of H, O and small molecules on Ru, Rh and Ir, derived from measurements, the mean absolute error was 0.33 eV (29% of the mean size) in rev-vdW-DF2, 0.49 (43%) in r²SCAN+rVV10, 0.33 (29%) in optB88-vdW and 0.29 (25%) in RPBE. In rev-vdW-DF2, all of them were too strong. RPBE's error is mostly that of NH₃ and two alkanes, which it binds too weakly or not at all. In rev-vdW-DF2, 7 differences between them of over 0.2 eV (0.61 on average) were 25% off, and 100% had the right sign. So rev-vdW-DF2 missed our pass mark (0.2 eV and 25%, with differences under 50% off and 85% right in sign). Trends between faces are barely tested. No measured case had a halogen, a precursor or a large ligand, or was on Mo or a compound.", "In all 26 whole reactions that were checked against tabulated enthalpies (of metal halides, carbonyls and RuO₄), all four methods put the way from the gaseous precursor to the film too far uphill, by a mean 1.6 to 1.9 eV a molecule (47% to 57% of the mean size). Their spread doesn't show this error, and how it's shared among the steps is unknown.", "A random 75 early fragments were searched again, about three times as hard and from another seed. In rev-vdW-DF2 that found a state over 0.1 eV lower (3% of a mean formation energy) in 6 of them, by at most 0.8 eV. The larger ones among them had had about 50 to 65 starts on PET-MAD, where later ones have 112."], "adsorption_energy_eV": {"reaction": "Co(iPr-amd)2(g) → Co(iPr-amd)2*", "unpaired_electrons_in_the_gas": 1, "rev-vdW-DF2": -2.97, "r²SCAN+rVV10": -3.02, "optB88-vdW": -3.19, "RPBE": 0.45, "range": "3.64 eV, 151% of their mean size (0.22 eV without RPBE)", "signs": "differ, but only by RPBE's"}, "formation_energy_eV": {"reaction": "Co(solid) + 16 CH4(g) + 4 NH3(g) → Co(iPr-amd)2* + 21 H2(g)", "rev-vdW-DF2": 12.29, "r²SCAN+rVV10": 13.56, "optB88-vdW": 11.7, "RPBE": 18.89, "range": "7.19 eV, 51% of their mean size (1.86 eV without RPBE)", "signs": "agree"}, "desorption": {"about": "Whole, by detailed balance with an ideal gas, assuming that every collision sticks with no barrier, on 15 sites a nm². It may react sooner. The adsorbate's atoms vibrate harmonically on a rigid slab, with imaginary modes and those under 50 cm⁻¹ raised to that, which understates the entropy of what is loosely bound.", "°C": [200, 300, 400], "rev-vdW-DF2_zero_point_change_on_adsorbing_eV": 0.06, "free_energy_of_adsorption_at_10_Pa_eV": {"rev-vdW-DF2": [-1.17, -0.81, -0.45], "r²SCAN+rVV10": [-1.22, -0.85, -0.49], "optB88-vdW": [-1.39, -1.02, -0.66]}, "log10_rate_constant_per_s": {"rev-vdW-DF2": [-8.9, -3.5, 0.2], "r²SCAN+rVV10": [-9.3, -3.9, -0.1], "optB88-vdW": [-11.2, -5.4, -1.4], "range": [2.3, 1.9, 1.6]}, "unbound_at_this_structure_or_too_weakly_bound_for_a_rate_in": ["RPBE"]}, "in_rev-vdW-DF2": {"bonded": "Co to 1 Co and 1 Si; N to 1 Si (×2)", "bonds_to_the_slab_Å": {"Co1–Si(s)": [2.33], "Co1–Co(s)": [2.39], "N7–Si(s)": [1.88], "N45–Si(s)": [1.89]}, "own_bonds_Å": {"C2–C6": 1.5, "Co1–N7": 2.15, "C6–N7": 1.43, "N7–C8": 1.5, "C8–C10": 1.53, "C8–C14": 1.53, "Co1–N18": 2.16, "C6–N18": 1.29, "N18–C19": 1.49, "C19–C21": 1.52, "C19–C25": 1.53, "C29–C33": 1.51, "Co1–N34": 1.98, "C33–N34": 1.32, "N34–C35": 1.49, "C35–C37": 1.54, "C35–C41": 1.53, "C33–N45": 1.36, "N45–C46": 1.49, "C46–C48": 1.53, "C46–C52": 1.54}, "bader_charge_e": -0.8, "bader_charges_e": {"Co1": 0.59, "C2": 0.01, "C6": 0.94, "N7": -1.32, "C8": 0.31, "C10": 0.02, "C14": 0.01, "N18": -1.11, "C19": 0.32, "C21": 0.02, "C25": 0.03, "C29": 0.02, "C33": 1.0, "N34": -1.12, "C35": 0.33, "C37": 0.01, "C41": 0.02, "N45": -1.35, "C46": 0.31, "C48": 0.03, "C52": 0.01}, "work_function_eV": {"clean": 5.15, "with_it": 3.48}, "d_band_centre_of_the_bonded_atoms_when_clean_eV": -1.25, "moment_of_the_cell_μB": 2.17, "largest_move_of_a_slab_atom_Å": 0.36, "wavenumbers_cm-1": "41 48 57 61 67 78 86 98 105 113 121 124 133 138 145 150 155 165 173 179 185 193 202 215 219 236 239 247 248 260 264 274 286 290 296 299 321 331 337 386 391 395 410 412 426 437 446 488 489 556 564 577 591 662 705 770 774 793 798 860 861 893 895 899 902 908 913 919 927 930 932 951 986 1002 1006 1007 1021 1088 1096 1097 1100 1103 1117 1119 1122 1142 1143 1153 1161 1198 1264 1281 1291 1302 1306 1317 1337 1340 1341 1341 1343 1346 1348 1350 1361 1363 1366 1367 1399 1406 1412 1415 1419 1421 1424 1426 1429 1432 1434 1436 1441 1443 1445 1447 1449 1450 1454 1461 1465 1501 1576 2847 2851 2919 2924 2929 2930 2936 2939 2943 2946 2947 2956 2962 2970 2982 2989 2995 2996 3000 3005 3007 3009 3011 3013 3015 3017 3025 3029 3031 3032 3034 3048 3053 3132", "poses_and_their_eV_above_it_on_the_structures_mesh": [["Co to 1 Co and 1 Si; N to 1 Si (×2)", 0.0], ["Co to 1 Co and 1 Si; N to 1 Si (×2)", 0.35], ["N to 1 Si (×2)", 0.97], ["no bond to the slab", 1.31], ["Co to 1 Si", 1.34]], "structure_Å": "Co1 0.00 0.00 1.69; C2 3.19 -2.21 2.99; H3 4.13 -1.66 2.84; H4 3.22 -3.11 2.38; H5 3.12 -2.50 4.05; C6 2.01 -1.36 2.61; N7 0.83 -1.95 2.04; C8 0.08 -2.88 2.96; H9 -0.85 -3.07 2.41; C10 -0.22 -2.20 4.29; H11 -0.76 -1.25 4.15; H12 -0.83 -2.87 4.92; H13 0.71 -1.98 4.84; C14 0.77 -4.23 3.19; H15 1.57 -4.17 3.94; H16 0.02 -4.95 3.56; H17 1.18 -4.64 2.26; N18 1.88 -0.08 2.75; C19 3.02 0.73 3.25; H20 3.89 0.47 2.61; C21 2.76 2.23 3.09; H22 2.08 2.60 3.87; H23 2.33 2.46 2.10; H24 3.71 2.77 3.17; C25 3.37 0.44 4.71; H26 3.71 -0.59 4.88; H27 4.17 1.11 5.03; H28 2.50 0.62 5.36; C29 -3.35 1.01 4.16; H30 -4.20 1.58 3.75; H31 -2.81 1.64 4.85; H32 -3.76 0.17 4.73; C33 -2.49 0.52 3.03; N34 -1.29 1.02 2.79; C35 -0.76 2.22 3.50; H36 0.12 2.48 2.88; C37 -1.64 3.47 3.51; H38 -0.99 4.36 3.62; H39 -2.17 3.59 2.55; H40 -2.38 3.50 4.31; C41 -0.23 1.86 4.89; H42 0.42 0.98 4.84; H43 0.35 2.70 5.30; H44 -1.04 1.63 5.61; N45 -2.99 -0.44 2.20; C46 -4.06 -1.37 2.66; H47 -4.22 -1.99 1.76; C48 -3.59 -2.36 3.73; H49 -2.75 -2.96 3.36; H50 -4.42 -3.05 3.96; H51 -3.29 -1.87 4.67; C52 -5.44 -0.77 3.00; H53 -5.64 0.13 2.42; H54 -6.21 -1.51 2.73; H55 -5.56 -0.54 4.07; Co(s) -0.41 -0.46 -0.61; Si(s) 0.76 1.45 0.03; Si(s) 0.81 -2.31 0.19; Si(s) -2.57 -0.45 0.36"}, "doubts": ["Some of these results are doubtful; see the notes after them."], "notes_on_the_results": {"doubts": ["Each method takes the free molecule at its own lowest spin, with 1 unpaired electron in rev-vdW-DF2, but 3 in r²SCAN+rVV10 and 3 in RPBE. On the surface they all began from rev-vdW-DF2's spin, so one that favours another may bind it too weakly, by up to several tenths of an eV."]}, "run_times": ["a search for a fragment's poses with the learned potential PET-MAD (199 atoms): 2,814 s on 16 vCPUs (AMD EPYC).", "relaxations with a learned potential, and not DFT (199 atoms): 57 s on one shared H100.", "rev-vdW-DF2 relaxation of a slab, 6 runs (144 to 199 atoms): 66 to 1,608 s each on 16 vCPUs (AMD EPYC, Intel Xeon).", "rev-vdW-DF2 single point on a slab, with a search for lower electronic states, 2 runs (144 atoms): 41 to 635 s each on 16 vCPUs (AMD EPYC).", "r²SCAN+rVV10 single point on a slab, with a search for lower electronic states (144 atoms): 256 s on 16 vCPUs (AMD EPYC).", "optB88-vdW single point on a slab, with a search for lower electronic states (144 atoms): 76 s on 16 vCPUs (AMD EPYC).", "RPBE single point on a slab, with a search for lower electronic states (144 atoms): 65 s on 16 vCPUs (AMD EPYC).", "rev-vdW-DF2 single point on a slab, with a search for lower electronic states (199 atoms): 517 s on 32 vCPUs (AMD EPYC).", "rev-vdW-DF2 force constants of an adsorbate by finite differences in the DFT code, 10 runs (199 atoms): 3,066 to 4,522 s each on 16 vCPUs (AMD EPYC 9755).", "r²SCAN+rVV10 single point on a slab, with a search for lower electronic states (199 atoms): 859 s on 32 vCPUs (AMD EPYC).", "optB88-vdW single point on a slab, with a search for lower electronic states (199 atoms): 1,130 s on 32 vCPUs (AMD EPYC 9755).", "RPBE single point on a slab, with a search for lower electronic states (199 atoms): 836 s on 32 vCPUs (AMD EPYC 9755)."]}